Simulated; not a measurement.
{"defect": "interstitial H", "place": "1.3 Å into the amorphous SiO₂ from interface 1, amorphous Y₂O₃ under amorphous SiO₂", "stack": "amorphous Y₂O₃ on amorphous SiO₂", "series": ["interstitial H in a stack of amorphous Y₂O₃ on amorphous SiO₂, by its depth at interface 1, amorphous Y₂O₃ under amorphous SiO₂"], "model": "The clean cell has 205 atoms and is 11.0 × 11.0 Å in the plane. It repeats 12 Å of amorphous Y₂O₃ and 13 Å of amorphous SiO₂, with no vacuum. The periodic stack has 12 Å of amorphous Y₂O₃ and 13 Å of amorphous SiO₂, with two abrupt interfaces and no hydrogen. Both glasses were melted and quenched together, with walls to keep their cations from mixing, on the learned potential NEP89, and then annealed on the learned potential PET-MAD, while a restraint kept the layers from polarising along the normal. This one was chosen from 8 that r²SCAN relaxed, by their energies, gaps, built-in fields and odd coordinations. r²SCAN aged it by keeping whichever of 770 local disturbances lowered it, and relaxed its atoms and its period at a fixed area. The disorder of so small a cell leaves a built-in field of about 0.5 V/nm in the amorphous Y₂O₃, in r²SCAN. It is one model of many possible local structures.", "method": "Plane-wave PAW DFT in our DFT code, with waves that fade out about a cutoff of 510 eV and end at 561, the one k-point (¼, ¼, ¼) and 0.01 eV of Gaussian smearing. The meta-GGA r²SCAN and the screened hybrid HSE06 each relaxed all the atoms, at a fixed lattice. The learned potential PET-MAD, which knows no charge, relaxed 66 starts near this site and proposed 24 forms. Rough neutral single points, and then the relaxed states' orbitals, suggested which charges could be stable with the Fermi level between about -1.4 and 6.1 eV on HSE06's scale below. No charge past ±4 was tried, nor past ±2 in a cell that differs from the clean one only by an O atom or an added H. r²SCAN relaxed the likeliest forms, and some that were built by rule, with the charge +1, 0 or −1. In each charge that it held, it also relaxed any new form among the lowest two that another learned potential found from those forms and 32 or more distortions. That search had two rounds, whose starts and forms are counted together, repeats included. The second had more and other distortions, and handed up to twice as many forms to r²SCAN. HSE06 relaxed the lowest of them and further starts, with the charge +1, 0 or −1. Each charge's lowest state was then solved again, in every functional, with a free spin and a search for lower electronic states. A charge counts only if it stays at the defect. Its periodic images are removed by this study's own solution of Komsa and Pasquarello's model, with a Gaussian charge and a fitted dipole between layers of calculated permittivity, lined up at the far atoms. As a check, HSE06 relaxed each state again in a cell of twice the area, without that search. A layer's band edges are calculated apart, in the same functional on a k-mesh, and lined up by the potential at its inner atoms. They are the bulk material's, and lack a thin layer's confinement, though a monolayer's are those of the lone sheet. A crystal's have r²SCAN's shift from spin–orbit coupling, which nothing else has, and a glass's lie in the tails of its bands. No energy has vibrations or temperature.", "known_errors": "Against 10 measured levels of dangling bonds at Si and SiC under SiO₂, HSE06 was 0.58 eV off on average (28% of the gap). That failed our check, as it did no better between like cases than predicting no change. On Si its +1/0 levels were on average 0.31 eV too low (28%), and its 0/−1 levels 0.13 eV too high (12%). On SiC those of a C adatom over a second-layer C, which may not be the measured centre, were 2.01 eV too high (62%). Against 46 measured levels of main-group defects in bulk crystals, placed in the middle of such stacks' channels, HSE06 gave a value for 43, and was 0.13 eV off on average (7% of the gap). That missed our marks, but beat predicting no change between like cases. Against 24 measured levels of transition metals placed likewise, HSE06 was 0.18 eV off on average (13% of the gap). That passed our check. Against 9 measured levels in insulators, which are less surely assigned, HSE06 gave a value for 7, and was 0.54 eV off on average (8% of the insulator's calculated gap), mostly too low. That missed our marks, but beat predicting no change between like cases. Against 36 measured valence offsets at insulators, HSE06 was 0.73 eV off on average (36% of their size), mostly too low. That missed our marks, but beat predicting no change between like cases. HSE06's isotropic hyperfine couplings were a median of 22% from 9 measured ones. That missed our marks, but beat predicting no change between like cases. A 4×4 k-mesh moved r²SCAN's formation energies of seven defects by up to 0.03 eV (about 1%) in a stack on Si that is 12 Å wide, and a Si vacancy's by 0.18 eV (about 5%) in one of 11 Å. The search for forms had one round unless the method says two, and it can miss a lower one, above all in a glass. After one round, a harder search put some charge over 0.1 eV lower in r²SCAN in 18 of 70 random defects, by 0.55 eV on average (19% of those formation energies) and up to 1.3. After two, a third round did so in 8 of 50 others, by 0.47 eV on average (23% of those formation energies) and up to 1.0. A state with fewer than two unpaired electrons had our DFT code's light search for lower electronic states, and its standard one lowered none of 180 such states. In 139 defects, VASP's r²SCAN levels on the same structures differed by 0.02 eV on average (0.8% of the first layer's HSE06 gap).", "notes": ["In HSE06 these atoms have left their sites in the clean stack, by up to 2.1 Å: in charge −1, O72 and O196. The energies and levels of such a charge include that rearrangement.", "In HSE06's charge −1 the stack has rebonded well beyond the defect, and an atom over 5 Å away has moved by over 1 Å. Its energy and levels include that rearrangement.", "A cell of twice the area moves HSE06's energy of charge −1 by +0.20 eV, so the values aren't converged to better than that.", "The defect may have further levels in its own layer's wider gap, since a charge whose orbital lies in the bands of amorphous Y₂O₃ can't be kept on it here.", "At a level outside the gap of amorphous Y₂O₃, one of the two charges would in time give its carrier to those bands. It stays at the defect here, since this thin cell's gap is wider or its own atoms hold it."], "conventions": "Edges, levels and orbitals count from each functional's own valence edge of amorphous Y₂O₃, where that layer comes nearest to the defect. A formation energy has the Fermi level there, and exchanges atoms with H₂ molecules. Atoms keep their numbers in the clean stack. The near atoms' places count from the defect's centre, with z across the layers. Each is at its periodic image nearest that, so a bond may cross the cell's edge. An IAO charge is an atom's charge in our DFT code's intrinsic atomic orbitals. A distortion includes any shift of whole layers against each other, which so small a cell can exaggerate.", "band_edges_eV": {"HSE06": {"amorphous Y₂O₃": {"valence": 0.0, "conduction": 5.15}, "amorphous SiO₂": {"valence": -1.42, "conduction": 6.05}}, "HISS": {"amorphous Y₂O₃": {"valence": 0.0, "conduction": 5.89}, "amorphous SiO₂": {"valence": -1.65, "conduction": 6.89}}, "TASK": {"amorphous Y₂O₃": {"valence": 0.0, "conduction": 5.53}, "amorphous SiO₂": {"valence": -1.5, "conduction": 7.0}}, "r²SCAN": {"amorphous Y₂O₃": {"valence": 0.0, "conduction": 4.19}, "amorphous SiO₂": {"valence": -1.26, "conduction": 5.11}}}, "lowest held charges as the Fermi level rises through the gap of amorphous Y₂O₃": {"HSE06": ["+1", "−1"], "HISS": ["+1", "−1"], "TASK": ["+1", "−1"], "r²SCAN": ["+1", "−1"]}, "charge_transition_levels": [{"charges": "+1/0", "eV": {"HSE06": 5.56, "HISS": 6.07, "TASK": 5.03, "r²SCAN": 4.65}, "against amorphous Y₂O₃": {"over the conduction edge": ["HSE06", "HISS", "r²SCAN"], "in the gap": ["TASK"]}, "in_HSE06": {"both_charges_can_be_the_lowest": false, "mass_weighted_distortion_angstrom_root_u": 4.7, "note": "The two charges differ in their bonds, so the distortion and any relaxation energy include that rebonding, which may have a barrier.", "from the edges of amorphous Y₂O₃, eV": {"over_valence": 5.56, "under_conduction": -0.41}, "from the edges of amorphous SiO₂, eV": {"over_valence": 6.98, "under_conduction": 0.49}, "eV in a cell of twice the area": 5.63}}, {"charges": "+1/−1", "eV": {"HSE06": 3.16, "HISS": 3.69, "TASK": 2.41, "r²SCAN": 2.37}, "against amorphous Y₂O₃": {"in the gap": ["HSE06", "HISS", "TASK", "r²SCAN"]}, "in_HSE06": {"both_charges_can_be_the_lowest": true, "mass_weighted_distortion_angstrom_root_u": 18.6, "note": "The two charges differ in their bonds, so the distortion and any relaxation energy include that rebonding, which may have a barrier.", "from the edges of amorphous Y₂O₃, eV": {"over_valence": 3.16, "under_conduction": 1.99}, "from the edges of amorphous SiO₂, eV": {"over_valence": 4.58, "under_conduction": 2.89}, "eV in a cell of twice the area": 3.3}}, {"charges": "0/−1", "eV": {"HSE06": 0.76, "HISS": 1.31, "TASK": -0.21, "r²SCAN": 0.09}, "against amorphous Y₂O₃": {"in the gap": ["HSE06", "HISS", "r²SCAN"], "under the valence edge": ["TASK"]}, "in_HSE06": {"both_charges_can_be_the_lowest": false, "mass_weighted_distortion_angstrom_root_u": 17.2, "note": "The two charges differ in their bonds, so the distortion and any relaxation energy include that rebonding, which may have a barrier.", "from the edges of amorphous Y₂O₃, eV": {"over_valence": 0.76, "under_conduction": 4.39}, "from the edges of amorphous SiO₂, eV": {"over_valence": 2.18, "under_conduction": 5.29}, "at the fixed atoms of charge 0": {"vertical_level_eV": 5.33, "relaxation_energy_eV": 4.57}, "eV in a cell of twice the area": 0.96}}], "U = E(q+1) + E(q−1) − 2E(q), in eV, by q": {"0": {"HSE06": -4.8, "HISS": -4.76, "TASK": -5.25, "r²SCAN": -4.56}}, "charge_states": [{"charge": "+1", "formation_energy_eV": {"HSE06": -3.06, "HISS": -3.58, "r²SCAN": -2.28}, "in_HSE06": {"net_spin_moment_mu_B": 0, "atoms": [{"atom": "H206", "bonds_angstrom": {"O196": 0.975}, "iao_charge": 0.4}], "new_bonds_angstrom": {"O196–H206": 0.97}, "largest_move_of_a_host_atom_angstrom": {"within 5 Å": 0.44, "beyond": 0.09}, "included_correction_for_periodic_images_eV": 0.1, "near_atoms_angstrom": {"O53": [-0.67, -0.83, -1.78], "O67": [0.57, -0.41, 2.23], "O162": [0.18, 2.34, -0.59], "Si112": [-1.65, -1.92, -1.13], "O54": [-1.79, 0.78, 1.98], "Y17": [-1.64, 1.34, -1.81], "O93": [2.72, 0.65, -0.04], "Si129": [-0.34, 0.83, 2.71], "O173": [-2.63, -1.19, -0.01], "H206": [-0.12, -2.87, 0.25], "O199": [0.33, 2.2, 2.17], "Si128": [0.64, 3.01, 0.8], "O66": [1.45, -2.62, 1.08], "O196": [-0.75, -3.13, -0.44], "O140": [2.52, -1.79, -1.11], "Si106": [1.1, -1.9, 2.5], "Si101": [3.18, -0.29, -1.29]}}, "change of HSE06's formation energy in a cell of twice the area, eV": -0.07, "higher_forms_without_the_electronic_search": {"r²SCAN": [{"eV_higher": 0.65, "net_spin_moment_mu_B": 0, "new_bonds_angstrom": {"O53–H206": 0.97}}, {"eV_higher": 0.72, "net_spin_moment_mu_B": 0, "new_bonds_angstrom": {"O162–H206": 0.98}, "broken_bonds_angstrom": {"Y19–O162": 3.06}}, {"eV_higher": 0.9, "net_spin_moment_mu_B": 0, "new_bonds_angstrom": {"Y3–O196": 2.39, "Y9–O44": 2.57, "Y34–O196": 2.63, "Y36–O72": 2.42, "Y37–O162": 2.83, "O68–Si112": 1.66, "O196–H206": 0.96}, "broken_bonds_angstrom": {"Y37–O44": 3.72, "Si112–O196": 3.04}}]}}, {"charge": "0", "formation_energy_eV": {"HSE06": 2.51, "HISS": 2.49, "r²SCAN": 2.37}, "in_HSE06": {"net_spin_moment_mu_B": 1, "atoms": [{"atom": "H206", "bonds_angstrom": {}, "iao_charge": 0.01}], "largest_move_of_a_host_atom_angstrom": {"within 5 Å": 0.13, "beyond": 0.03}, "hirshfeld_spins": {"H206": 0.67}, "hyperfine_couplings_MHz": [{"atom": "H206", "isotope": "H-1", "isotropic": 1420.2, "principal_values": [1416.7, 1419.7, 1424.1]}, {"atom": "O53", "isotope": "O-17", "isotropic": -34.8, "principal_values": [-55.8, -24.4, -24.2]}, {"atom": "O162", "isotope": "O-17", "isotropic": -22.9, "principal_values": [-34.5, -17.1, -17.0]}, {"atom": "O67", "isotope": "O-17", "isotropic": -22.2, "principal_values": [-30.7, -18.1, -18.0]}], "localised_orbitals": [{"eV": 0.21, "spin": "up", "filling": 1.0, "share_on_the_near_atoms": 0.88, "largest_shares": {"H206": 0.51, "O53": 0.2, "O162": 0.09}}, {"eV": 5.18, "spin": "down", "filling": 0.0, "share_on_the_near_atoms": 0.82, "largest_shares": {"H206": 0.55}}], "included_correction_for_periodic_images_eV": 0.0, "near_atoms_angstrom": {"H206": [0.0, 0.0, 0.0], "O53": [-0.8, -0.77, -2.01], "O67": [0.58, -0.42, 2.29], "O162": [0.18, 2.41, -0.6], "O93": [2.68, 0.66, -0.03], "O54": [-1.8, 0.77, 2.0], "Y17": [-1.68, 1.34, -1.83], "Si112": [-1.62, -1.97, -1.27], "O173": [-2.56, -1.26, -0.07], "Si129": [-0.35, 0.82, 2.72], "O199": [0.32, 2.19, 2.16], "Si128": [0.64, 3.03, 0.82], "O140": [2.48, -1.78, -1.1], "O66": [1.56, -2.63, 1.17], "O196": [-0.59, -3.11, -0.86], "Si106": [1.1, -1.92, 2.52], "Si101": [3.13, -0.29, -1.28]}}, "change of HSE06's formation energy in a cell of twice the area, eV": 0.0}, {"charge": "−1", "formation_energy_eV": {"HSE06": 3.27, "HISS": 3.8, "r²SCAN": 2.46}, "in_HSE06": {"net_spin_moment_mu_B": 0, "atoms": [{"atom": "H206", "bonds_angstrom": {"Si112": 1.484}, "iao_charge": -0.2}, {"atom": "Y3", "bonds_angstrom": {"O145": 2.137, "O196": 2.146, "O79": 2.248, "O42": 2.35, "O53": 2.376, "O140": 2.563}, "iao_charge": 1.25, "iao_charge_in_the_clean_stack": 1.29}, {"atom": "O44", "bonds_angstrom": {"Y15": 2.189, "Y9": 2.321, "Y8": 2.394, "Y34": 2.487}, "bond_angles_degrees": [91.7, 100.0, 103.0, 118.5, 119.4, 122.1], "iao_charge": -0.84, "iao_charge_in_the_clean_stack": -0.82}, {"atom": "Y9", "bonds_angstrom": {"O175": 2.211, "O176": 2.23, "O145": 2.305, "O44": 2.321, "O79": 2.336, "O143": 2.345}, "iao_charge": 1.19, "iao_charge_in_the_clean_stack": 1.23}, {"atom": "O72", "bonds_angstrom": {"Y15": 2.169, "Y25": 2.217, "Y24": 2.278, "Y22": 2.645}, "bond_angles_degrees": [96.6, 99.0, 101.2, 115.9, 117.5, 126.7], "iao_charge": -0.8, "iao_charge_in_the_clean_stack": -0.83}, {"atom": "Y22", "bonds_angstrom": {"O87": 2.197, "O178": 2.269, "O198": 2.282, "O88": 2.381, "O95": 2.5, "O72": 2.645}, "iao_charge": 1.31, "iao_charge_in_the_clean_stack": 1.27}, {"atom": "O168", "bonds_angstrom": {"Y10": 2.16, "Y7": 2.261, "Y27": 2.343, "Y32": 2.592}, "bond_angles_degrees": [87.4, 92.5, 96.4, 98.2, 145.4, 154.6], "iao_charge": -0.8, "iao_charge_in_the_clean_stack": -0.8}, {"atom": "Y37", "bonds_angstrom": {"O196": 2.139, "O155": 2.209, "O144": 2.224, "O180": 2.324, "O92": 2.357, "O202": 2.698}, "iao_charge": 1.31, "iao_charge_in_the_clean_stack": 1.36}], "new_bonds_angstrom": {"Y3–O196": 2.15, "Y8–O44": 2.39, "Y9–O44": 2.32, "Y22–O72": 2.64, "Y25–O72": 2.22, "Y34–O196": 2.23, "Si112–H206": 1.48}, "broken_bonds_angstrom": {"Y3–O44": 3.56, "Y9–O72": 4.29, "Y22–O168": 3.17, "Y37–O44": 4.29, "Si112–O196": 2.89}, "largest_move_of_a_host_atom_angstrom": {"within 5 Å": 2.11, "beyond": 2.02}, "included_correction_for_periodic_images_eV": -0.1, "near_atoms_angstrom": {"O53": [-0.7, -0.76, -1.72], "O67": [0.53, -0.37, 2.23], "O162": [0.1, 2.41, -0.56], "Si112": [-1.68, -1.89, -1.14], "O93": [2.71, 0.68, -0.01], "O54": [-1.82, 0.85, 1.95], "Si129": [-0.38, 0.87, 2.7], "Y17": [-1.75, 1.37, -1.82], "O173": [-2.73, -1.06, -0.1], "H206": [-0.99, -2.88, -0.27], "O199": [0.3, 2.25, 2.2], "O66": [1.5, -2.6, 1.14], "Si128": [0.59, 3.07, 0.83], "O140": [2.55, -1.77, -1.05], "Si106": [1.08, -1.86, 2.5], "Si101": [3.21, -0.27, -1.25], "O42": [2.41, 0.18, -2.6], "Y3": [1.02, -1.64, -3.1], "O196": [0.03, -3.52, -2.8], "O202": [-0.04, 4.61, 0.92], "O180": [1.99, -4.38, -0.81], "O145": [0.29, -0.81, -4.93], "O155": [1.47, 4.53, -2.52], "Y37": [-0.06, -5.23, -1.52], "O79": [2.76, -2.22, -4.41], "O88": [2.59, 2.17, -4.55], "O92": [-2.1, 5.38, -0.41], "Y34": [-1.69, -3.87, -4.18], "Y32": [3.7, 0.11, -4.68], "O144": [-1.55, 5.31, -3.1], "Y7": [-3.97, 0.34, -5.05], "O87": [5.24, 1.56, -3.9], "Y9": [1.48, -2.18, -6.36], "O44": [0.32, -4.05, -5.63], "O176": [2.72, -0.34, -6.59], "Y15": [1.45, 5.31, -4.71], "O178": [5.4, 4.04, -2.67], "Y22": [4.56, 3.49, -4.7], "O95": [3.61, -5.35, -3.86], "O198": [-4.31, 3.67, -5.49], "O175": [-0.31, -2.19, -7.66], "O72": [2.85, 4.76, -6.27], "Y25": [1.5, 3.53, -7.53], "O168": [5.38, 0.98, -6.45], "Y8": [-1.03, -4.49, -7.56], "Y10": [4.11, 0.38, -8.09], "Y27": [-4.39, 2.63, -7.57], "O143": [2.36, -3.14, -8.31], "Y24": [3.77, -4.85, -7.83]}}, "change of HSE06's formation energy in a cell of twice the area, eV": 0.2, "higher_forms_without_the_electronic_search": {"HSE06": [{"eV_higher": 0.09, "net_spin_moment_mu_B": 0, "new_bonds_angstrom": {"Y3–O196": 2.28, "Y9–O44": 2.38, "Y16–O173": 2.41, "Y17–O173": 2.79, "Y22–O72": 2.71, "Y25–O72": 2.21, "Y34–O196": 2.5, "Si112–H206": 1.47}, "broken_bonds_angstrom": {"Y9–O72": 4.21, "Y18–O171": 3.25, "Y22–O168": 3.19, "Y37–O44": 3.9, "Si112–O173": 2.54}}], "r²SCAN": [{"eV_higher": 0.11, "net_spin_moment_mu_B": 0, "new_bonds_angstrom": {"Y3–O196": 2.28, "Y9–O44": 2.38, "Y16–O173": 2.42, "Y17–O173": 2.75, "Y22–O72": 2.64, "Y25–O72": 2.22, "Y34–O196": 2.51, "Si112–H206": 1.48}, "broken_bonds_angstrom": {"Y9–O72": 4.22, "Y18–O171": 3.29, "Y22–O168": 3.27, "Y37–O44": 3.91, "Si112–O173": 2.55}}, {"eV_higher": 0.4, "net_spin_moment_mu_B": 0, "new_bonds_angstrom": {"Y3–H206": 2.21, "Y8–O44": 2.4, "Y9–O44": 2.33, "Y22–O72": 2.62, "Y25–O72": 2.22, "Y34–H206": 2.34, "Y37–H206": 2.26}, "broken_bonds_angstrom": {"Y3–O44": 3.6, "Y9–O72": 4.25, "Y22–O168": 3.3, "Y37–O44": 4.4}}, {"eV_higher": 0.99, "net_spin_moment_mu_B": 0, "new_bonds_angstrom": {"Y3–O196": 2.63, "Y9–O44": 2.74, "Y19–O93": 2.86, "Y25–O72": 2.28, "Si120–H206": 1.48}, "broken_bonds_angstrom": {"Y9–O72": 3.25, "Y37–O44": 3.46}}, {"eV_higher": 1.24, "net_spin_moment_mu_B": 0, "new_bonds_angstrom": {"Y3–O180": 2.28, "Y5–O187": 2.51, "Y9–O44": 2.5, "Y16–O173": 2.67, "Y25–O72": 2.33, "Y37–H206": 2.25, "Si119–H206": 1.57}, "broken_bonds_angstrom": {"Y5–O180": 3.27, "Y9–O72": 3.06, "Y37–O44": 3.78}}, {"eV_higher": 1.62, "net_spin_moment_mu_B": 0, "new_bonds_angstrom": {"Y3–H206": 2.37, "Y9–O44": 2.68, "Y17–H206": 2.23, "Y19–H206": 2.4, "Y25–O72": 2.35, "Y34–O53": 2.49, "Y38–O56": 2.45}, "broken_bonds_angstrom": {"Y17–O53": 3.32, "Y37–O44": 3.71}}, {"eV_higher": 2.09, "net_spin_moment_mu_B": 0, "new_bonds_angstrom": {"Y3–O180": 2.81, "Y3–H206": 2.27, "Y5–O187": 2.69, "Y16–O140": 2.74, "Si101–H206": 1.62}, "broken_bonds_angstrom": {"Y3–O140": 3.53, "Y5–O189": 3.07, "Y22–O168": 3.31}}, {"eV_higher": 2.16, "net_spin_moment_mu_B": 0, "new_bonds_angstrom": {"Y3–H206": 2.23, "Y37–H206": 2.28, "Si119–H206": 1.63}}, {"eV_higher": 2.25, "net_spin_moment_mu_B": 0, "new_bonds_angstrom": {"Y15–O79": 2.48, "Y19–O60": 2.97, "Y19–H206": 2.2, "Y25–O72": 2.3, "Y27–O201": 2.86, "Si101–H206": 1.56}, "broken_bonds_angstrom": {"Y2–O88": 3.32, "Y9–O72": 3.09, "Y22–O168": 3.41, "Y32–O79": 3.62}}]}}], "agreement_of_the_functionals": {"formation_energies_of_one_sign": "3 of 3"}, "run_times": ["r²SCAN relaxation in our DFT code (205 atoms): 38 s on 16 vCPUs (AMD EPYC).", "search of the defect's forms with the learned potential PET-MAD, 2 runs (206 atoms): 191 to 283 s each on 16 vCPUs (Intel Xeon).", "r²SCAN single point with a search for lower states in our DFT code (205 atoms): 169 s on 16 vCPUs (AMD EPYC).", "r²SCAN rough single points on the proposed forms in our DFT code, 4 runs (206 atoms): 102 to 136 s each on 16 vCPUs (AMD EPYC 9755, Intel Xeon 6975P-C).", "r²SCAN relaxation in our DFT code, 25 runs (205 to 206 atoms): 11 to 17 s each on one H100.", "relaxations with a learned potential, and not DFT, 6 runs (206 atoms): 8 to 15 s each on one shared H100.", "r²SCAN single point with a search for lower states in our DFT code, 4 runs (206 atoms): 12 to 13 s each on one H100.", "HSE06 relaxation in our DFT code (205 atoms): 310 s on 16 vCPUs (AMD EPYC).", "HSE06 single point with a search for lower states in our DFT code (205 atoms): 32 s on one H200.", "HSE06 relaxation in our DFT code, 8 runs (206 to 411 atoms): 15 to 65 s each on one H100.", "HSE06 single point with a search for lower states in our DFT code, 5 runs (206 atoms): 31 to 133 s each on one H100.", "HISS single point with a search for lower states in our DFT code, 3 runs (206 atoms): 47 to 50 s each on one H100.", "HISS single point with a search for lower states in our DFT code (205 atoms): 56 s on one H200.", "TASK single point with a search for lower states in our DFT code, 3 runs (206 atoms): 12 to 13 s each on one H100.", "TASK single point with a search for lower states in our DFT code (205 atoms): 130 s on 16 vCPUs (AMD EPYC)."]}